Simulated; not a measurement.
{"formula": "Si2N3H", "space_group": "Cmc2_1", "property": "relaxed structure and formation energy", "method": {"name": "r²SCAN", "program": "dft", "known_error": "On compounds other than oxides and halides in our tests, it missed measured formation enthalpies by 0.06 eV per atom and volumes by 1.6% on average. Its competing phases and elements may have used any of our builds. Put on one zero, their energies agreed within 0.13 meV per atom in nine of ten, but about one magnetic run in fifty ended in another state."}, "notes": ["A learned potential took the relaxation's first steps, and DFT finished it. No distortion of lower symmetry was looked for, except any that an order of spins or orbitals brings, so the crystal may be unstable against one.", "The hull is built from a list of measured and predicted phases of these elements, in the same method. Most of those were relaxed by a learned potential and then loosely by DFT, which in a few left the potential's cell as it was.", "A label such as N1 counts that element's sites, in the structure's order.", "The formation energy is relative to diamond Si, N₂ molecules and H₂ molecules.", "Our list of phases has no other structure of this formula, so none was compared.", "The gap in r²SCAN is typically 20 to 30% too narrow, by our tests."], "values": {"formation_energy_eV_per_atom": -1.093, "energy_above_hull_meV_per_atom": 0, "cohesive_energy_eV_per_atom": 5.43, "band_gap_eV": 5.63, "gap_is_direct": false, "least_direct_gap_eV": 5.83, "density_g_per_cm3": 2.74, "volume_Å3_per_atom": 10.01, "magnetic_order": "none", "dimensions_of_bonding": 3, "is_polar": true, "nearest_neighbours_Å": {"N–H": 1.02, "Si–N": 1.72}, "neighbours": {"Si": "4 N (1 at 1.72, 2 at 1.73 and 1 at 1.74 Å) [SiN₄ tetrahedron, angles 106 to 113°]", "N1": "1 H at 1.02 Å and 2 Si at 1.72 Å (Si–N–Si 137°)", "N2": "3 Si (2 at 1.73 and 1 at 1.74 Å)", "H": "1 N at 1.02 Å, facing 1 N at 2.55 Å (N–H···N 177°)"}, "shortest_distances_of_other_pairs_Å": {"Si–Si": 2.95}, "lowest_mixture_of_other_formulas": [{"formula": "Si3N4", "space_group": "P6_3/m", "share_of_atoms": 0.778, "formation_energy_eV_per_atom": -1.283, "structure_is_from": "the Materials Project"}, {"formula": "NH3", "space_group": "P2_13", "share_of_atoms": 0.222, "formation_energy_eV_per_atom": -0.34, "structure_is_from": "the Materials Project"}], "energy_above_that_mixture_meV_per_atom": -20}, "structure": {"cell": {"a": 9.198, "b": 5.416, "c": 4.821}, "sites": [["Si", "8b", 0.1744, 0.1586, 0], ["N", "4a", 0, 0.2578, 0.0669], ["N", "8b", 0.2105, 0.1255, 0.6503], ["H", "4a", 0, 0.4003, 0.2045]], "relaxed_in": "r²SCAN", "before_relaxation": {"source": "a calculated one from the Alexandria database", "space_group": "Cmc2_1", "cell": {"a": 9.272, "b": 5.463, "c": 4.857}, "sites": [["Si", "8b", 0.1745, 0.1584, 0], ["N", "4a", 0, 0.2564, 0.0659], ["N", "8b", 0.2115, 0.1247, 0.6507], ["H", "4a", 0, 0.4007, 0.2008]]}}, "notes_on_the_results": {"notes": ["Through its 4 N, Si shares corners with 7 Si (Si–N–Si 117 to 137°).", "The relaxed crystal is itself among the listed phases, one from Alexandria.", "No moments survive from a start with parallel spins.", "The band gap is indirect, from a point near k = (0.33, 0, 0.48) to Γ. The least direct gap lies at Γ. Here k is in the reciprocal axes of the conventional cell."]}, "run_times": {"relaxation_and_ground_state": ["The learned potential PET-MAD, first guess at the structure, which DFT may not use (12 atoms): 17 s on 4 vCPUs (AMD EPYC).", "r²SCAN single point, 2 runs (12 atoms): 14 s (300 k-points) and 17 s (96 k-points, spin-polarised) on 4 vCPUs (Intel Xeon Platinum 8259CL).", "r²SCAN relaxation (12 atoms, 96 k-points, 7 steps): 11 s on 16 vCPUs (AMD EPYC).", "r²SCAN single point with band energies (12 atoms, 96 k-points, bands at 101 k-points): 4 s on 16 vCPUs (AMD EPYC).", "r²SCAN single point with band energies, 2 runs (12 atoms, 96 k-points, bands at 17 k-points): 4 s each on 4 vCPUs (AMD EPYC 9R45).", "Together these used 7.7 vCPU-minutes."]}}